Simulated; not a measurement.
{"formula": "Y5Ge4", "space_group": "Cmce", "property": "core-level shift in X-ray photoemission", "of": {"line": "Y 3d", "reference": "yttrium, in space group 194"}, "method": {"name": "r²SCAN without spin–orbit coupling, with a core electron lifted to the Fermi level on one atom in a supercell of 72 atoms, and the valence electrons relaxed (ΔSCF). Our own script subtracts the reference crystal's result", "program": "VASP 6.6.1", "known_error": "In our tests on 43 lines of metals it missed the measured shifts by 0.3 eV on average, and Pd's and Pt's in intermetallics were about 0.6 too high."}, "notes": ["The sites of Y are numbered as the structure lists them, and a value without a site is the mean over its atoms.", "A positive shift is a higher binding energy than the reference's. The initial-state part is from the level's depth in the ground state, and the screening part is positive where the hole is screened less well than in the reference. Satellites, vibrations and surfaces are left out.", "The level's depth is from the crystal's own cell, and the screening part from two runs of the supercell with the same settings, with the hole and without. There the hole's atom is a species of its own, and the others may have softer PAW files.", "The reference was calculated at its measured structure."], "caution": "The crystal's structure or ground state is in some doubt; see the notes after the results.", "structure": {"cell": {"a": 14.752, "b": 7.704, "c": 7.717}, "sites": [["Y", "4a", 0, 0, 0], ["Y", "16g", 0.139, 0.1712, 0.3335], ["Ge", "8d", 0.203, 0, 0], ["Ge", "8f", 0, 0.1269, 0.6278]], "relaxed_in": "r²SCAN", "starting_structure": "a measured one from the Crystallography Open Database"}, "values": {"binding_energy_from_the_fermi_level_eV": 155.95, "binding_energy_shift_eV": 0.15, "initial_state_part_eV": -0.1, "screening_part_eV": 0.24, "binding_energy_from_the_fermi_level_by_site_eV": {"Y1": 155.57, "Y2": 156.04}, "binding_energy_shift_by_site_eV": {"Y1": -0.23, "Y2": 0.24}, "initial_state_part_by_site_eV": {"Y1": -0.39, "Y2": -0.03}, "screening_part_by_site_eV": {"Y1": 0.17, "Y2": 0.26}, "counted_from": "the Fermi level", "reference_counted_from": "the Fermi level"}, "ground_state": {"method": "r²SCAN", "program": "our DFT code", "energy_above_hull_meV_per_atom": 10, "magnetic_order": "none"}, "notes_on_the_results": {"notes": ["The remaining notes are on the crystal's structure and ground state.", "The crystal's relaxation moved far from the starting structure.", "The crystal's relaxation began in space group Pnma with 36 atoms in the primitive cell, and ended within 0.03 Å of the higher symmetry of space group Cmce."]}, "run_times": {"this_property": ["VASP, r²SCAN ground state with its core levels, 2 runs: 54 s (2 atoms, 3,888 k-points) and 4.7 min (18 atoms, 200 k-points) on 16 vCPUs.", "VASP, r²SCAN ΔSCF core-level binding energy from a ground state and a core-hole run, 3 runs: from 9.4 min (36 atoms, 3×3×3 k-mesh) to 43 min (72 atoms, 16 k-points) on 16 vCPUs, summing to 93 min.", "Together these used 26 vCPU-hours.", "Its runs, timed or not, include those on its reference."]}}